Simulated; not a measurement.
{"material": "amorphous SnO₂ on monolayer WS₂", "family": "amorphous insulators on monolayer channels", "design": {"channel": "WS2", "host": "Sn", "guest": null, "share": 0.3, "nitrogen": 0}, "what": "one periodic stack of amorphous SnO₂ and monolayer WS₂, with two interfaces", "formula": "Sn40W12H8O84S24", "method": "A stack is periodic, with one perfect trigonal prismatic sheet of 12 formula units between the two faces of a film of the insulator. The film was melted and quenched alone by the learned potential PET-MAD, with every mass set to 25 u, and four hydrogens on each face, which extra anions balance (two H₂O in an oxide). Restraints kept it within 21 Å, the anions apart, and each hydrogen on an anion near its face. That potential, with D3's dispersion, laid the sheet on the film and set the stack's height. Then r²SCAN+rVV10 relaxed its atoms for up to about eight steps at Γ, and r²SCAN at one other k-point lined up the sheet and the film's middle by the potentials at their atoms. The insulator's edges are medians over 6 cells of the glass alone, which PET-MAD quenched and r²SCAN relaxed. They are from PBE0 with 1/ε∞ of exact exchange, in one snapshot of PET-MAD's zero-point and 300 K vibrations. The sheet is cut from the 2H crystal, as r²SCAN+rVV10 relaxes that. Its edges are the free sheet's in HSE06, each moved as spin–orbit coupling moves r²SCAN's. The code is our DFT code, but for the crystal, the spin–orbit shifts and the glass's ε∞, which are VASP's.", "check_against_measurements": {"summary": "This method failed its check, against 20 barriers for holes by photoemission on MoS₂ and WS₂ of one or more layers. A change of insulator was 1.31 eV off (root mean square), where 0.5 was allowed and predicting no change gives 1.28. The values were 1.0 eV off, and the worst, one each of TiO₂ and ZnO, 2.5 eV. Three changes of channel on silica were 0.95 eV off, against 0.57. Six conduction edges by internal photoemission were from 0.4 eV too low to 1.4 eV too high. These figures are from before hydrogen was tethered to the anions in the melt. The channel's gap, which the barrier for electrons subtracts, is unchecked, as are the density, the permittivity and the bonds.", "properties": {}}, "caveats": ["The barriers rest on the dipoles of the film's faces, which the potential and the assumed amount of hydrogen set, and the standard errors leave that out. The potential feels no long-range field, and nothing keeps a film unpolarised. So a stack's barriers are for the film's middle, between faces whose own can differ by 2 eV. An insulator that is grown on a sheet may meet it quite differently, and its screening of the sheet's gap isn't included.", "A stack has a gap if r²SCAN gives it over 0.3 eV at its one k-point. The others are averaged in, and the mean is unsound if they are the majority.", "By our own rule, a cell is partly crystallised if its cations' strongest Bragg peak is over half a perfect crystal's. Glassy ones have 0.15 to 0.4 of it, and some lie between.", "The hybrid's gaps of these glasses can miss those of real films by about 2 eV either way. Silica's is 9.9 eV against a measured 8.9 (Afanas'ev and Stesmans, 2000).", "The quick quench leaves defects in some films, such as molecules of water, or silicon with under four anions."], "this_stack": {"electron_barrier_ev": -1.973, "hole_barrier_ev": 2.772, "r2scan_gap_at_one_k_point_ev": 0.599}, "mean_of_all_stacks": {"electron_barrier_ev": -2.174, "hole_barrier_ev": 2.972, "percent_with_a_gap": 56.25}, "partly_crystallised": false, "strongest_bragg_peak_of_the_cations": 0.339, "closest_pair_across_without_hydrogen": {"atoms": "S–Sn", "angstrom": 2.86}, "hydrogens_on_no_anion": 0, "oxygens_with_two_or_more_hydrogens": 1, "quench_ps": 15.6, "structure_from_learned_potential": {"lattice_angstrom": [[10.97, 0.0, 0.0], [-5.485, 9.5, 0.0], [0.0, 0.0, 26.388]], "sites_fractional": [["W", 0.1332, 0.6721, 0.0565], ["S", 0.8021, 0.3415, 0.9975], ["S", 0.8006, 0.3405, 0.1162], ["W", 0.2993, 0.0058, 0.0571], ["S", 0.9668, 0.6746, 0.998], ["S", 0.968, 0.6727, 0.1167], ["W", 0.1332, 0.1736, 0.0584], ["S", 0.8008, 0.8404, 0.9987], ["S", 0.8008, 0.8428, 0.1164], ["W", 0.301, 0.5071, 0.0575], ["S", 0.9684, 0.1741, 0.9984], ["S", 0.9666, 0.1741, 0.1172], ["W", 0.4663, 0.8397, 0.0568], ["S", 0.1348, 0.5058, 0.9975], ["S", 0.1346, 0.5076, 0.1166], ["W", 0.4675, 0.3403, 0.0577], ["S", 0.1303, 0.0063, 0.9999], ["S", 0.1344, 0.0065, 0.1175], ["W", 0.6335, 0.6739, 0.058], ["S", 0.3002, 0.3387, 0.9987], ["S", 0.3016, 0.341, 0.1171], ["W", 0.801, 0.0088, 0.0572], ["S", 0.4681, 0.6732, 0.998], ["S", 0.4674, 0.6754, 0.1168], ["W", 0.6344, 0.1748, 0.0563], ["S", 0.3003, 0.8405, 0.9973], ["S", 0.298, 0.838, 0.1151], ["W", 0.8014, 0.507, 0.0574], ["S", 0.466, 0.1737, 0.998], ["S", 0.4671, 0.1726, 0.116], ["W", 0.9669, 0.8397, 0.0583], ["S", 0.6341, 0.5075, 0.9987], ["S", 0.6349, 0.5074, 0.1168], ["W", 0.9678, 0.3406, 0.0573], ["S", 0.6339, 0.0067, 0.9974], ["S", 0.6326, 0.0086, 0.1151], ["Sn", 0.9079, 0.3575, 0.272], ["O", 0.8979, 0.5101, 0.611], ["O", 0.4755, 0.2326, 0.5637], ["O", 0.9628, 0.8785, 0.8252], ["Sn", 0.0258, 0.7856, 0.7732], ["O", 0.7275, 0.263, 0.6586], ["Sn", 0.8298, 0.985, 0.8416], ["O", 0.6874, 0.0253, 0.3944], ["O", 0.6383, 0.6979, 0.3077], ["Sn", 0.9594, 0.4034, 0.6568], ["O", 0.8236, 0.3055, 0.345], ["Sn", 0.7762, 0.866, 0.7091], ["O", 0.2802, 0.6728, 0.5414], ["O", 0.0393, 0.0688, 0.2393], ["O", 0.7568, 0.5706, 0.421], ["Sn", 0.0789, 0.9131, 0.649], ["O", 0.2581, 0.0935, 0.6316], ["O", 0.6801, 0.7027, 0.6574], ["O", 0.8392, 0.9749, 0.3073], ["O", 0.9371, 0.8541, 0.591], ["Sn", 0.0582, 0.1253, 0.3141], ["Sn", 0.8982, 0.7678, 0.3851], ["O", 0.6391, 0.8211, 0.8494], ["O", 0.3574, 0.548, 0.818], ["O", 0.334, 0.1886, 0.4335], ["O", 0.0592, 0.5292, 0.2429], ["O", 0.8159, 0.7338, 0.2197], ["O", 0.0479, 0.313, 0.311], ["O", 0.2236, 0.0317, 0.5274], ["Sn", 0.8514, 0.0381, 0.4437], ["Sn", 0.3004, 0.4992, 0.5736], ["Sn", 0.6587, 0.2515, 0.7319], ["O", 0.4451, 0.1594, 0.7153], ["O", 0.2208, 0.9464, 0.8034], ["O", 0.4695, 0.9941, 0.6355], ["O", 0.0479, 0.54, 0.711], ["O", 0.6002, 0.2184, 0.4327], ["O", 0.7738, 0.4366, 0.2486], ["O", 0.5823, 0.394, 0.6562], ["O", 0.5621, 0.0997, 0.7856], ["O", 0.9811, 0.6819, 0.517], ["O", 0.0104, 0.1567, 0.3897], ["O", 0.5318, 0.4203, 0.4817], ["Sn", 0.0087, 0.8891, 0.5146], ["O", 0.9368, 0.3756, 0.8504], ["Sn", 0.9939, 0.3321, 0.3868], ["O", 0.6944, 0.986, 0.6924], ["O", 0.08, 0.9625, 0.3486], ["Sn", 0.7536, 0.5622, 0.497], ["O", 0.9619, 0.2262, 0.6532], ["Sn", 0.4954, 0.7353, 0.7965], ["O", 0.001, 0.0869, 0.8825], ["O", 0.029, 0.6346, 0.8094], ["O", 0.4128, 0.8998, 0.2102], ["Sn", 0.6027, 0.0433, 0.2338], ["O", 0.2711, 0.2591, 0.3064], ["O", 0.3243, 0.4074, 0.6336], ["O", 0.2496, 0.3516, 0.5219], ["O", 0.8509, 0.2722, 0.7449], ["Sn", 0.6933, 0.1833, 0.4938], ["Sn", 0.4305, 0.5367, 0.3123], ["O", 0.9899, 0.0502, 0.4934], ["O", 0.5969, 0.3302, 0.3437], ["O", 0.3954, 0.0782, 0.3435], ["O", 0.8869, 0.6604, 0.3253], ["O", 0.4518, 0.4258, 0.732], ["Sn", 0.5397, 0.3805, 0.4093], ["Sn", 0.0878, 0.637, 0.5684], ["O", 0.9694, 0.9952, 0.6802], ["Sn", 0.7092, 0.7382, 0.5826], ["O", 0.4612, 0.7246, 0.4569], ["Sn", 0.2376, 0.9973, 0.3976], ["O", 0.6629, 0.9037, 0.2128], ["Sn", 0.3582, 0.0172, 0.5813], ["O", 0.6272, 0.7085, 0.7517], ["O", 0.873, 0.0172, 0.7665], ["O", 0.1023, 0.3446, 0.7709], ["O", 0.1294, 0.53, 0.4014], ["O", 0.5369, 0.1916, 0.2412], ["O", 0.5892, 0.0036, 0.3082], ["O", 0.247, 0.0186, 0.91], ["O", 0.436, 0.7179, 0.3484], ["O", 0.7789, 0.8522, 0.4018], ["O", 0.6904, 0.9966, 0.4916], ["Sn", 0.9936, 0.4537, 0.7803], ["O", 0.7221, 0.1952, 0.5706], ["Sn", 0.6834, 0.3646, 0.5933], ["O", 0.1165, 0.4855, 0.6013], ["Sn", 0.4348, 0.2378, 0.2918], ["Sn", 0.6509, 0.8702, 0.3448], ["Sn", 0.5027, 0.824, 0.5226], ["O", 0.3868, 0.8064, 0.7606], ["O", 0.2932, 0.2386, 0.8342], ["O", 0.4366, 0.4697, 0.3803], ["Sn", 0.3456, 0.2467, 0.5084], ["O", 0.728, 0.4474, 0.7526], ["Sn", 0.3616, 0.9709, 0.7507], ["O", 0.8025, 0.1949, 0.2277], ["Sn", 0.7375, 0.593, 0.274], ["Sn", 0.6714, 0.0542, 0.6269], ["O", 0.5022, 0.6508, 0.5569], ["Sn", 0.0013, 0.1792, 0.7209], ["Sn", 0.3653, 0.278, 0.6725], ["O", 0.8806, 0.2442, 0.4525], ["O", 0.4654, 0.9862, 0.5249], ["O", 0.7574, 0.3869, 0.5161], ["O", 0.1614, 0.8712, 0.7114], ["Sn", 0.6149, 0.148, 0.3631], ["O", 0.8677, 0.7334, 0.7217], ["Sn", 0.3164, 0.6968, 0.4093], ["O", 0.324, 0.5597, 0.2566], ["O", 0.663, 0.8987, 0.5834], ["O", 0.2026, 0.2105, 0.7249], ["O", 0.1727, 0.8274, 0.6027], ["Sn", 0.6579, 0.5532, 0.712], ["O", 0.7409, 0.1053, 0.8494], ["O", 0.3065, 0.868, 0.4146], ["O", 0.0494, 0.8589, 0.4383], ["Sn", 0.2951, 0.3665, 0.7832], ["O", 0.7845, 0.7619, 0.5079], ["O", 0.6887, 0.5454, 0.5699], ["O", 0.5263, 0.4485, 0.2682], ["Sn", 0.8409, 0.922, 0.2336], ["Sn", 0.1472, 0.046, 0.8529], ["H", 0.1482, 0.5321, 0.2502], ["H", 0.3669, 0.6601, 0.2506], ["H", 0.3485, 0.9345, 0.2151], ["H", 0.6823, 0.3496, 0.2408], ["H", 0.9394, 0.4498, 0.8707], ["H", 0.6284, 0.09, 0.8112], ["H", 0.3456, 0.0863, 0.9062], ["H", 0.8117, 0.2064, 0.8524]]}, "structure_after_r2scan": {"lattice_angstrom": [[10.97, 0.0, 0.0], [-5.485, 9.5, 0.0], [0.0, 0.0, 26.388]], "sites_fractional": [["W", 0.1425, 0.7321, 0.0616], ["S", 0.8093, 0.3989, 0.0032], ["S", 0.8094, 0.3996, 0.122], ["W", 0.3091, 0.0664, 0.0613], ["S", 0.9758, 0.7322, 0.0022], ["S", 0.9776, 0.7326, 0.1213], ["W", 0.1422, 0.2327, 0.0626], ["S", 0.8091, 0.9, 0.0036], ["S", 0.8136, 0.9, 0.1211], ["W", 0.3095, 0.5659, 0.0624], ["S", 0.975, 0.232, 0.0032], ["S", 0.9773, 0.2338, 0.1227], ["W", 0.4749, 0.8974, 0.0628], ["S", 0.1423, 0.5644, 0.0027], ["S", 0.1434, 0.567, 0.1217], ["W", 0.4759, 0.3992, 0.062], ["S", 0.1425, 0.0679, 0.0027], ["S", 0.1442, 0.0661, 0.1216], ["W", 0.6421, 0.7318, 0.0631], ["S", 0.3087, 0.3989, 0.0029], ["S", 0.3096, 0.3993, 0.1219], ["W", 0.8102, 0.0673, 0.0634], ["S", 0.4767, 0.7323, 0.0031], ["S", 0.4748, 0.7309, 0.1223], ["W", 0.6419, 0.233, 0.0626], ["S", 0.311, 0.8989, 0.0028], ["S", 0.3071, 0.8995, 0.1208], ["W", 0.8096, 0.5662, 0.0624], ["S", 0.4767, 0.2332, 0.0023], ["S", 0.4743, 0.2326, 0.1214], ["W", 0.9784, 0.8997, 0.0618], ["S", 0.6431, 0.5668, 0.003], ["S", 0.642, 0.5643, 0.122], ["W", 0.9761, 0.3989, 0.0628], ["S", 0.6427, 0.0655, 0.0038], ["S", 0.6396, 0.0652, 0.122], ["Sn", 0.9034, 0.3355, 0.2694], ["O", 0.8962, 0.4981, 0.6088], ["O", 0.4757, 0.2194, 0.562], ["O", 0.9579, 0.8633, 0.8232], ["Sn", 0.0254, 0.7725, 0.7718], ["O", 0.7256, 0.2504, 0.6573], ["Sn", 0.8295, 0.9603, 0.8396], ["O", 0.6883, 0.0111, 0.3928], ["O", 0.6398, 0.6802, 0.3084], ["Sn", 0.9559, 0.3893, 0.6542], ["O", 0.8241, 0.2908, 0.3437], ["Sn", 0.7751, 0.851, 0.7074], ["O", 0.2775, 0.6575, 0.5388], ["O", 0.0374, 0.0602, 0.2363], ["O", 0.7564, 0.5577, 0.419], ["Sn", 0.0793, 0.9036, 0.647], ["O", 0.2562, 0.0828, 0.6292], ["O", 0.682, 0.6888, 0.6557], ["O", 0.84, 0.9574, 0.3047], ["O", 0.9372, 0.843, 0.5893], ["Sn", 0.0571, 0.1087, 0.3115], ["Sn", 0.8984, 0.7555, 0.3817], ["O", 0.6302, 0.8174, 0.8455], ["O", 0.3591, 0.5353, 0.8159], ["O", 0.3338, 0.1733, 0.4318], ["O", 0.0557, 0.5113, 0.2434], ["O", 0.8191, 0.726, 0.2191], ["O", 0.0468, 0.2955, 0.3086], ["O", 0.2229, 0.019, 0.5258], ["Sn", 0.8505, 0.0235, 0.4416], ["Sn", 0.2992, 0.4866, 0.5722], ["Sn", 0.652, 0.2284, 0.7308], ["O", 0.4378, 0.1487, 0.7128], ["O", 0.2183, 0.9316, 0.8033], ["O", 0.4711, 0.984, 0.6342], ["O", 0.0418, 0.5246, 0.7088], ["O", 0.6023, 0.2054, 0.4312], ["O", 0.7718, 0.42, 0.2478], ["O", 0.5813, 0.3839, 0.654], ["O", 0.5581, 0.0703, 0.7797], ["O", 0.9813, 0.6702, 0.5157], ["O", 0.0097, 0.1398, 0.3876], ["O", 0.5309, 0.4066, 0.4794], ["Sn", 0.0083, 0.8769, 0.5127], ["O", 0.9216, 0.3574, 0.8478], ["Sn", 0.9953, 0.3157, 0.3839], ["O", 0.6976, 0.974, 0.6895], ["O", 0.0794, 0.9454, 0.346], ["Sn", 0.7525, 0.5502, 0.4948], ["O", 0.961, 0.2135, 0.6518], ["Sn", 0.4881, 0.7232, 0.7921], ["O", 0.996, 0.0725, 0.8809], ["O", 0.0247, 0.6191, 0.8077], ["O", 0.3954, 0.8517, 0.2208], ["Sn", 0.5871, 0.0177, 0.2316], ["O", 0.2692, 0.2396, 0.3049], ["O", 0.3252, 0.3989, 0.6329], ["O", 0.2502, 0.3367, 0.5217], ["O", 0.8485, 0.2546, 0.7436], ["Sn", 0.7004, 0.1757, 0.4915], ["Sn", 0.432, 0.5232, 0.3101], ["O", 0.9884, 0.0373, 0.4919], ["O", 0.5964, 0.3146, 0.3417], ["O", 0.3952, 0.0629, 0.3425], ["O", 0.8853, 0.6417, 0.3237], ["O", 0.451, 0.4136, 0.7312], ["Sn", 0.542, 0.368, 0.407], ["Sn", 0.0879, 0.625, 0.5666], ["O", 0.9689, 0.9815, 0.6802], ["Sn", 0.7084, 0.725, 0.581], ["O", 0.4633, 0.7138, 0.4551], ["Sn", 0.2367, 0.9825, 0.3955], ["O", 0.65, 0.8787, 0.2155], ["Sn", 0.3573, 0.0045, 0.5801], ["O", 0.6239, 0.6966, 0.7497], ["O", 0.8671, 0.0033, 0.7654], ["O", 0.0988, 0.3338, 0.7711], ["O", 0.1362, 0.5103, 0.4], ["O", 0.525, 0.1667, 0.2379], ["O", 0.5918, 0.9925, 0.307], ["O", 0.2114, 0.9718, 0.9117], ["O", 0.4389, 0.7056, 0.3469], ["O", 0.7786, 0.8376, 0.3999], ["O", 0.6903, 0.9858, 0.4901], ["Sn", 0.9864, 0.4388, 0.7779], ["O", 0.725, 0.1856, 0.5687], ["Sn", 0.6816, 0.3529, 0.5916], ["O", 0.1155, 0.473, 0.6001], ["Sn", 0.4336, 0.2216, 0.2895], ["Sn", 0.6528, 0.8576, 0.342], ["Sn", 0.5031, 0.8117, 0.5207], ["O", 0.3685, 0.7826, 0.7576], ["O", 0.2862, 0.2222, 0.8323], ["O", 0.4337, 0.4506, 0.3776], ["Sn", 0.346, 0.2327, 0.5062], ["O", 0.7252, 0.4272, 0.7504], ["Sn", 0.3611, 0.9603, 0.7497], ["O", 0.7932, 0.1698, 0.2276], ["Sn", 0.7382, 0.5805, 0.2712], ["Sn", 0.6722, 0.0426, 0.6245], ["O", 0.5009, 0.6383, 0.5557], ["Sn", 0.9953, 0.1672, 0.7205], ["Sn", 0.3638, 0.2666, 0.6713], ["O", 0.8844, 0.2326, 0.4506], ["O", 0.4613, 0.9691, 0.5245], ["O", 0.7592, 0.3766, 0.5141], ["O", 0.1586, 0.8608, 0.7101], ["Sn", 0.6159, 0.1345, 0.3615], ["O", 0.863, 0.7155, 0.7224], ["Sn", 0.3182, 0.6829, 0.407], ["O", 0.3242, 0.546, 0.2553], ["O", 0.6639, 0.8866, 0.5815], ["O", 0.1983, 0.2021, 0.723], ["O", 0.1727, 0.8141, 0.6019], ["Sn", 0.6564, 0.5375, 0.7112], ["O", 0.7551, 0.1018, 0.8514], ["O", 0.2992, 0.8485, 0.4135], ["O", 0.0472, 0.8462, 0.4364], ["Sn", 0.2915, 0.353, 0.7818], ["O", 0.7836, 0.7499, 0.5062], ["O", 0.687, 0.5326, 0.5675], ["O", 0.5262, 0.4328, 0.2665], ["Sn", 0.839, 0.9142, 0.229], ["Sn", 0.1442, 0.0315, 0.8535], ["H", 0.1451, 0.5143, 0.2499], ["H", 0.3634, 0.6466, 0.2488], ["H", 0.3214, 0.8721, 0.2282], ["H", 0.683, 0.3374, 0.2364], ["H", 0.9165, 0.4246, 0.87], ["H", 0.6779, 0.084, 0.8275], ["H", 0.2667, 0.9316, 0.8994], ["H", 0.8254, 0.21, 0.8523]]}, "definitions": "The barrier for holes is the channel's valence edge less the insulator's, and that for electrons is the insulator's conduction edge less the channel's. By our own rule, the glass's valence edge passes over one filled level for every 20 anions, which in oxides usually puts it 0.2 to 0.7 eV under the highest, and with nitrogen can put it further. Its conduction edge passes over up to as many empty levels that are spread over fewer than ten atoms.", "run_times": ["r²SCAN and HSE06 on the channel in our DFT code, 2 runs (3 to 12 atoms): 22 to 28 s each on 16 vCPUs (AMD EPYC, Intel Xeon).", "melt, quench and vibrations of the glass with PET-MAD, 6 runs (111 atoms): 838 to 2,584 s each on 4 vCPUs (AMD EPYC, Intel Xeon).", "r²SCAN relaxation of the glass in our DFT code, 6 runs (111 atoms): 96 to 337 s each on 16 vCPUs (AMD EPYC).", "levels of the glass in our DFT code, once with HSE06 and twice with dielectric-dependent PBE0, 6 runs (111 atoms): 281 to 1,157 s each on 16 vCPUs (AMD EPYC, Intel Xeon).", "melt and quench of the film with PET-MAD, 16 runs (132 atoms): 1,699 to 2,839 s each on 4 vCPUs (AMD EPYC).", "relaxation of the sheet on the film with PET-MAD and D3, 16 runs (168 atoms): 513 to 795 s each on 4 vCPUs (AMD EPYC).", "r²SCAN+rVV10 relaxation of the stack in our DFT code, 16 runs (168 atoms): 69 to 155 s each on 16 vCPUs (AMD EPYC, Intel Xeon)."]}